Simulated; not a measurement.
{"formula": "BiSn2Te3", "space_group": "Immm", "property": "electric field gradients and quadrupole couplings", "method": {"name": "r²SCAN+rVV10", "program": "dft", "known_error": "In our tests on 74 crystals, 83 quadrupole couplings of various elements lay typically 10% from the measured ones, and within 25% four times in five, though small ones can be far off."}, "notes": ["The gradients are for atoms at rest. Vzz is the tensor's principal value of largest size. A coupling is the size of eQVzz/h, for the isotope's tabulated quadrupole moment Q (Stone, IAEA, INDC(NDS)-0833, 2021, and for Bi arXiv:2503.19488). A site's number counts its element's sites in the structure's order. The gradients are calculated with harder PAW data than usual, which can change the gradients at elements other than Bi by about a tenth.", "Spin–orbit coupling is left out, which can move the gradients at and beside Bi, Sn and Te. In our tests it moved some heavy elements' by next to nothing, and Bi's in Bi₂Se₃ by over half."], "caution": "Some of these results are doubtful; see the notes after them.", "structure": {"cell": {"a": 4.694, "b": 6.374, "c": 12.84}, "sites": [["Bi", "2a", 0, 0, 0], ["Sn", "4i", 0, 0, 0.3335], ["Te", "2d", 0.5, 0, 0.5], ["Te", "4j", 0.5, 0, 0.1675]], "relaxed_in": "r²SCAN+rVV10", "starting_structure": "a calculated one from the Alexandria database"}, "values": {"sites": {"Bi": {"Vzz_1e21_V_per_m2": -20.5, "asymmetry": 0.58, "Vzz_axis": "along b (towards a neighbouring Te)", "isotope": "209Bi", "quadrupole_coupling_size_MHz": 209, "highest_NQR_line_MHz": 33.9}, "Sn": {"Vzz_1e21_V_per_m2": 2.82, "asymmetry": 0.04}, "Te1": {"Vzz_1e21_V_per_m2": -10.5, "asymmetry": 0.79}, "Te2": {"Vzz_1e21_V_per_m2": 8.58, "asymmetry": 0.14}}}, "ground_state": {"method": "r²SCAN+rVV10", "program": "dft", "energy_above_hull_meV_per_atom": 77, "magnetic_order": "none"}, "notes_on_the_results": {"notes": ["At Bi, a coarser mesh of k-points changes the gradient by 6%.", "By Löwdin's projections, Bi's p orbital along the axis of Vzz holds 0.99 electrons, and the two across it 0.91 each on average. These counts move charge from anions to cations, so they compare only between sites with like neighbours, and to about 0.03 electron. In our tests an imbalance of under 0.2 electron followed the gradient poorly.", "At Sn, Te1 and Te2, a coarser mesh of k-points may change the gradient by up to a quarter, or by 0.04 × 10²¹ V/m² where it is small.", "The remaining notes are on the crystal's structure and ground state.", "Spin–orbit coupling takes the ground state's density of states at the Fermi level from 0.39 to 0.24 per eV per atom."]}, "run_times": {"this_property": ["r²SCAN+rVV10 single point with electric field gradients, 2 runs (6 atoms, 800 eV cutoff): 31 s (1,024 k-points) and 44 s (2,560 k-points) on 16 vCPUs.", "r²SCAN+rVV10 single point (6 atoms, 480 k-points): 20 s on 4 vCPUs (AMD EPYC).", "Together these used 21 vCPU-minutes."]}}